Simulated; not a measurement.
{"formula": "SrMg5Ge2", "space_group": "Immm", "property": "plasma frequency and Fermi velocity", "method": {"name": "r²SCAN", "program": "The DFT code and BoltzTraP2 26.3.1", "known_error": "In our tests on 28 metals, its plasma frequencies missed the measured ones by 13% in the median and were mostly too high, most of all in the magnets Fe and FeSn, at 1.7 and 2.6 times the measured."}, "notes": ["BoltzTraP2 interpolated the bands from 1319 irreducible k-points. The sums over the Fermi surface are at 300 K, without spin–orbit coupling. The plasma frequency is Drude's, unscreened. All electrons are taken to have one mean free path λ, which isn't calculated. Correlations that make electrons heavier are left out."], "values": {"plasma_frequency_eV": 2.53, "rms_fermi_velocity_1e5_m_per_s": 4.39, "resistivity_times_mean_free_path_1e-16_ohm_m2": 36.6, "lowest_plasma_frequency_eV": 2.14, "highest_plasma_frequency_eV": 2.73, "resistivity_times_mean_free_path_along_best_axis_1e-16_ohm_m2": 30.4, "resistivity_times_mean_free_path_along_worst_axis_1e-16_ohm_m2": 54.5}, "structure": {"cell": {"a": 4.325, "b": 8.112, "c": 10.666}, "sites": [["Sr", "2a", 0, 0, 0], ["Mg", "2d", 0.5, 0, 0.5], ["Mg", "8l", 0, 0.1841, 0.3485], ["Ge", "4j", 0.5, 0, 0.242]], "relaxed_in": "r²SCAN", "starting_structure": "a calculated one from the Alexandria database"}, "ground_state": {"method": "r²SCAN", "program": "dft", "energy_above_hull_meV_per_atom": 43, "magnetic_order": "none"}, "notes_on_the_results": {"notes": ["The plasma frequency is 2.73 eV along b, 2.67 along c and 2.14 along a, with a root mean square of 2.53. On their own k-mesh, these sums have 0.30 states per eV and atom at the Fermi level.", "The resistivity times λ is 30.4 × 10⁻¹⁶ Ω m² along c, 32.6 along b and 54.5 along a, with a harmonic mean of 36.6."]}, "run_times": {"this_property": ["r²SCAN single point with band energies (8 atoms, 288 k-points, bands at 78 k-points): 17 s on 4 vCPUs (AMD EPYC).", "r²SCAN single point with band energies, 6 runs (8 atoms, 288 k-points): from 11 s (bands at 192 k-points) to 23 s (bands at 1,319 k-points) on 16 vCPUs (AMD EPYC), summing to 91 s.", "BoltzTraP2, band interpolation and Boltzmann transport, 4 runs (8 atoms, 5 bands): from 4 s (192 irreducible k-points) to 12 s (1,319 irreducible k-points) on 4 vCPUs (AMD EPYC), summing to 28 s.", "Together these used 27 vCPU-minutes."]}}